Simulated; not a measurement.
{"formula": "YAu8Zn4", "space_group": "I4/mmm", "property": "Bader charges", "method": {"name": "r²SCAN, with Bader's analysis of the density", "program": "our DFT code", "known_error": "In our tests on over 100 crystals, our DFT code's and VASP's mean charges of an element differed by 0.01 e in the median, and by about 0.3 e at most, in perchlorates, where our DFT code's match a calculation with all the electrons."}, "notes": ["A Bader charge is not an oxidation state: in a salt it's usually smaller, and in an alloy it also counts how the atoms share the space.", "Our own script averages the atoms' charges, and gives any maximum of the density on a bond between two like atoms of a non-metal or metalloid to those atoms.", "Electrons between the atoms, as in an electride, count as an atom's unless the density has a maximum there.", "The values leave out spin–orbit coupling."], "structure": {"cell": {"a": 9.179, "c": 5.359}, "sites": [["Y", "2a", 0, 0, 0], ["Au", "8i", 0.3314, 0, 0], ["Au", "8j", 0.2827, 0.5, 0], ["Zn", "8f", 0.25, 0.25, 0.25]], "relaxed_in": "r²SCAN", "starting_structure": "a calculated one from the Alexandria database"}, "values": {"mean_charges_e": {"Y": 1.92, "Au": -0.51, "Zn": 0.54}, "mean_basin_volumes_Å3": {"Y": 15.1, "Au": 20.6, "Zn": 11.4}}, "ground_state": {"method": "r²SCAN", "program": "our DFT code", "energy_above_hull_meV_per_atom": 1, "magnetic_order": "none"}, "run_times": {"this_property": ["Our DFT code, r²SCAN single point with Bader charges (13 atoms, 384 k-points): 41 s on 4 vCPUs (AMD EPYC)."]}}